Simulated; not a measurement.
{"material": "amorphous Hf₅₄Si₂₄Sr₁₁Zr₁₁ oxide", "nominal_atomic_percent": {"Hf": 18.69, "O": 65.4, "Si": 8.3, "Sr": 3.81, "Zr": 3.81}, "how_its_cells_were_made": "The learned potential PET-MAD-S 1.6 cooled 6 melts of about 99 atoms (starting temperature 4200 to 4500 K) at 92 to 99 K/ps, with its pressure corrected to DFT's, to 45% of their starting temperature, and then to 300 K in a few ps. VASP, in r²SCAN+rVV10 without spin, then relaxed each glass's atoms and volume at 0 K. Springs kept the hot anions from pairing. So fast a quench leaves more disorder than a real glass has, and the composition may really crystallise or unmix.", "cell": "Number 3 of 6. One cell's values scatter about the glass's.", "atoms_in_the_cell": {"Hf": 19, "O": 66, "Si": 9, "Sr": 4, "Zr": 3}, "structure": {"method": "A learned potential's quench, last relaxed in r²SCAN+rVV10 by our DFT code.", "cubic_cell_side_angstrom": 11.075, "positions_angstrom": {"Hf": [[6.75, 11.03, 3.79], [4.37, 6.45, 6.94], [7.6, 9.81, 7.07], [9.3, 5.22, 10.11], [3.89, 9.76, 4.4], [4.34, 9.99, 7.86], [0.86, 5.73, 7.66], [3.81, 7.56, 1.99], [7.46, 2.3, 9.03], [0.43, 3.09, 0.7], [0.06, 2.58, 3.82], [7.5, 4.06, 3.97], [1.85, 0.58, 5.82], [8.17, 2.0, 6.02], [0.09, 2.53, 8.35], [5.51, 3.24, 1.35], [8.49, 1.93, 0.94], [8.67, 9.47, 1.65], [9.39, 8.52, 9.87]], "O": [[6.05, 9.92, 5.38], [0.38, 7.46, 4.41], [6.18, 9.42, 8.4], [1.61, 2.39, 2.28], [8.05, 5.9, 4.94], [5.52, 4.03, 3.32], [10.22, 2.02, 2.04], [6.26, 6.35, 7.5], [5.02, 10.74, 3.0], [1.75, 9.59, 5.31], [3.2, 3.3, 9.45], [1.14, 3.72, 7.12], [4.05, 8.32, 6.64], [9.04, 5.05, 2.79], [4.27, 5.81, 8.91], [10.34, 9.36, 5.76], [9.6, 3.61, 0.21], [1.59, 2.48, 5.19], [10.0, 10.13, 3.17], [10.17, 5.68, 6.44], [10.81, 4.53, 8.95], [9.36, 2.32, 7.63], [8.75, 1.33, 10.13], [10.31, 9.61, 0.28], [7.84, 8.8, 11.01], [7.98, 5.95, 0.42], [6.5, 2.2, 10.96], [6.87, 6.44, 2.75], [7.41, 3.2, 2.05], [9.31, 7.52, 2.2], [3.68, 10.99, 6.18], [1.72, 6.33, 9.33], [1.08, 0.88, 7.65], [7.12, 0.99, 7.49], [3.3, 9.59, 9.38], [5.11, 5.88, 5.1], [2.4, 0.12, 1.06], [10.96, 0.73, 4.89], [2.66, 5.34, 6.58], [10.67, 6.89, 10.65], [4.13, 1.91, 1.74], [5.42, 3.34, 8.66], [4.98, 4.63, 0.02], [9.13, 9.71, 8.36], [7.49, 9.12, 3.29], [3.69, 5.69, 2.71], [7.37, 3.83, 6.16], [1.08, 4.91, 0.45], [2.68, 0.5, 3.75], [2.05, 7.33, 0.76], [6.93, 1.89, 4.38], [7.76, 0.23, 1.87], [8.71, 6.82, 8.85], [7.79, 8.03, 6.23], [0.42, 4.52, 3.89], [3.35, 3.96, 4.69], [7.98, 4.28, 8.89], [0.66, 1.99, 10.21], [9.31, 3.05, 4.57], [4.87, 8.07, 3.79], [4.38, 0.87, 8.78], [0.9, 7.68, 7.04], [3.48, 2.63, 6.9], [4.98, 8.31, 0.68], [8.51, 11.02, 5.31], [2.8, 8.97, 2.89]], "Si": [[4.34, 4.96, 3.97], [4.44, 4.4, 9.6], [1.19, 6.38, 10.84], [4.07, 2.36, 8.37], [2.48, 3.67, 6.04], [0.64, 8.46, 5.68], [9.97, 10.53, 4.71], [2.73, 1.16, 2.25], [8.28, 6.27, 1.97]], "Sr": [[1.29, 10.69, 10.02], [6.16, 7.21, 10.03], [4.75, 10.67, 0.28], [0.65, 8.74, 2.18]], "Zr": [[6.7, 7.66, 4.47], [8.04, 5.73, 7.07], [10.21, 5.86, 4.41]]}}, "density": {"method": "The volume that VASP's r²SCAN+rVV10 gave after the learned potential's quench.", "known_error": "It was 4% from the measured density (root mean square) in 45 oxide glasses and dense films.", "g_per_cm3": 6.51}, "thermal_conductivity": {"method": "Calculated by the harmonic theory of Allen and Feldman, in r²SCAN+rVV10 without spin, by our plane-wave PAW DFT code. That relaxed the cell's atoms again at its volume, to 0.003 eV/Å, and found its force constants by perturbation theory, at 500 eV and Γ. They were interpolated to 4×4×4 wavevectors, with the long-ranged forces of the Born charges. A mode's diffusivity sums its couplings to the others by the heat flux, and we gave that sum's delta function a Gaussian's standard deviation of 1.2 meV, which is four spacings of the lower half of the modes. The modes have Bose–Einstein statistics, and the structure is frozen at every temperature. Anharmonicity, the long free paths of sound waves, any electrons' heat and a film's interfaces are left out.", "known_error": "It usually reads low, and it failed its check on films. For about 55 bulk oxide glasses at room temperature, it gave a median 0.8 of the measured value, and 0.65 to 1.1 for eight in ten. About a quarter of those were measured as diffusivities, which we multiplied by our own heat capacities. For 19 oxide and nitride films the median was 0.8 too, but that range was 0.5 to 1.6, and it predicted the changes between one laboratory's films no better than assuming none. In–Zn and In–Ga–Zn oxides read 0.45 to 0.75, and no oxide of Hf or Zr could be checked. Other temperatures are nearly unchecked, and the cold values can be much lower still, as Si₃N₄'s was at 100 K.", "at_300_k_w_per_m_k": 0.644, "along_x_y_and_z_at_300_k_w_per_m_k": [0.6, 0.642, 0.691], "by_temperature_w_per_m_k": {"100 K": 0.351, "150 K": 0.462, "200 K": 0.542, "250 K": 0.601, "300 K": 0.644, "400 K": 0.7, "500 K": 0.733, "600 K": 0.753}}, "dielectric_response": {"method": "Perturbation theory in r²SCAN+rVV10 by our DFT code, on a shifted 2×2×2 mesh, with the ions' part from the harmonic modes at Γ. One soft mode can dominate that part in a cell.", "known_error": "These weren't themselves checked against measurements. In 356 oxide cells both constants were a median 2% above those of a method in VASP, whose static constant erred by about 25% against measured oxides. That one was 1.6 to 1.8 times too high for five of nine films with much La or Zr, and only 0.4 to 0.6 of the four highest measured constants, those of Nb₂O₅, SrTa₂O₆, LaLuO₃ and a bismuth borate.", "electronic_dielectric_constant": 3.55, "static_dielectric_constant": 13.9, "mean_born_charges_e": {"Hf": 4.67, "O": -2.19, "Si": 3.48, "Sr": 2.62, "Zr": 4.74}}, "run_times": ["r²SCAN+rVV10 relaxation, perturbation theory with a field and Allen–Feldman sums in our DFT code (101 atoms): 714 s on 16 vCPUs (AMD EPYC)."]}